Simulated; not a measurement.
{"formula": "TlSbO3", "space_group": "R-3", "property": "dielectric response", "method": {"name": "r²SCAN perturbation theory for the field, and r²SCAN+rVV10 finite displacements for the vibrations, at 0 K", "program": "dft", "known_error": "In our tests against measurements, in r²SCAN, electronic permittivities of main-group and closed-shell compounds were typically 4% too high (65 crystals), and static ones under 20 were 4% off (85, mostly measured at room temperature)."}, "notes": ["The indices and the reflectance, at normal incidence, hold well below the gap and above the vibrations, and the polarisability is by Clausius and Mossotti's relation. A single permittivity is a mean over directions, and the single index and the reflectance follow from the mean electronic permittivity. The principal indices are listed lowest first, and the birefringence is their spread.", "Tensors have x along a and y in the plane of a and b, and a Born tensor is that of the atom at its site's listed position, with a row for each direction of the field.", "The listed frequencies are harmonic, at Γ and transverse, with each degenerate set given once. Stability away from Γ wasn't calculated.", "The values leave out spin–orbit coupling.", "The remaining notes are on the crystal's structure and ground state.", "The gap in r²SCAN+rVV10 is typically 20 to 30% too narrow, by our tests."], "values": {"static_permittivity": 10.6, "electronic_permittivity": 4.24, "ionic_permittivity": 6.33, "refractive_index": 2.06, "principal_refractive_indices": [2.023, 2.078, 2.078], "birefringence": 0.055, "reflectance_below_the_gap": 0.12, "electronic_polarisability_Å3_per_formula_unit": 10.7, "static_permittivity_tensor": [[10.8, 0, 0], [0, 10.8, 0], [0, 0, 10.2]], "electronic_permittivity_tensor": [[4.32, 0, 0], [0, 4.32, 0], [0, 0, 4.09]], "born_charges_e": [{"site": "Tl", "mean": 1.82, "tensor": [[1.62, 0.03, 0], [-0.03, 1.62, 0], [0, 0, 2.24]]}, {"site": "Sb", "mean": 4.53, "tensor": [[5.02, 0.05, 0], [-0.05, 5.02, 0], [0, 0, 3.56]]}, {"site": "O", "mean": -2.12, "tensor": [[-2.31, -0.19, -0.27], [-0.13, -2.12, 0.76], [-0.31, 0.68, -1.93]]}], "infrared_active_frequencies_cm-1": [73, 89, 258, 299, 496, 544, 562, 658], "permittivity_that_each_adds": [1.85, 1.49, 0.02, 1.11, 0.85, 0.48, 0.52, 0.0], "other_optical_frequencies_cm-1": [61, 82, 148, 195, 269, 310, 500, 602, 646, 648], "highest_polar_longitudinal_frequency_cm-1": 663}, "structure": {"cell": {"a": 5.322, "c": 21.064}, "sites": [["Tl", "6c", 0, 0, 0.1248], ["Sb", "6c", 0, 0, 0.3335], ["O", "18f", -0.0001, 0.381, 0.0526]], "relaxed_in": "r²SCAN+rVV10", "starting_structure": "a calculated one from the Materials Project"}, "ground_state": {"method": "r²SCAN+rVV10", "program": "dft", "energy_above_hull_meV_per_atom": 0, "magnetic_order": "none"}, "notes_on_the_results": {"notes": ["Of the 6.33 that the ions add to the mean permittivity, 1.85 comes from the vibration at 73 cm⁻¹ (kinetic energy 45% Tl, 39% Sb and 15% O), 1.49 from that at 89 cm⁻¹ (44% Tl, 33% Sb and 23% O) and 1.11 from that at 299 cm⁻¹ (87% O and 13% Sb). The polar vibrations' mean frequency, weighted by what each adds and taken over inverse squares, is 107 cm⁻¹.", "The lowest optical vibration's kinetic energy is 100% Tl, and the highest one's 100% O.", "The structure's symmetry forbids piezoelectricity."]}, "run_times": {"this_property": ["r²SCAN+rVV10 finite-difference Γ-point phonons with their ground state (10 atoms, 81 k-points): 57 s on 4 vCPUs (AMD EPYC 9R45).", "r²SCAN DFPT permittivity and Born charges with their ground state (10 atoms, 81 k-points, further k-points of its own for the field's response): 16 s on 4 vCPUs (Intel Xeon 6975P-C).", "Together these used 4.9 vCPU-minutes."]}}